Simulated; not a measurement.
{"formula": "Sc2(SO4)3", "space_group": "R-3c", "property": "elastic stiffness", "method": {"name": "r²SCAN, from the stresses under small strains with the atoms relaxed, at 0 K", "program": "dft", "known_error": "In our tests of r²SCAN on semiconductors and insulators without moments, the bulk modulus was typically 6% from the measured one (167 crystals), and the shear modulus 4%, mostly too high (57)."}, "notes": ["The remaining notes are on the crystal's structure and ground state.", "The gap in r²SCAN is typically 20 to 30% too narrow, by our tests."], "caution": "Some of these results are doubtful; see the notes after them.", "structure": {"cell": {"a": 8.791, "c": 22.628}, "sites": [["Sc", "12c", 0, 0, 0.1438], ["S", "18e", 0.2865, 0, 0.25], ["O", "36f", 0.0284, 0.206, 0.9084], ["O", "36f", 0.0286, 0.2055, 0.1974]], "relaxed_in": "r²SCAN", "starting_structure": "a measured one from the Crystallography Open Database"}, "values": {"bulk_modulus_GPa": null, "shear_modulus_GPa": null, "young_modulus_GPa": null, "poisson_ratio": null, "elastically_stable": null, "elastic_constants_GPa": null, "density_g_per_cm3": 2.49}, "measured": ["Measured on Sc2(SO4)3 (R-3): density 2.579 g/cm³."], "ground_state": {"method": "r²SCAN", "program": "dft", "energy_above_hull_meV_per_atom": 0, "magnetic_order": "none"}, "notes_on_the_results": {"notes": ["A strain of about 1% moves atoms by up to 0.17 Å, too far for the stresses to be taken as linear in it, so there are no reliable elastic constants. The crystal is very soft along that motion, or unstable. Atoms of the site O2, counting that element's sites in the structure's order, move furthest, one of them roughly along [1−11], under the strain ε₁ = −0.3%, ε₂ = −0.8%, ε₆ = −0.9% (x along a and y in the plane of a and b).", "A linear fit to the stresses all the same gives, in GPa, C₁₁ = 126, C₁₂ = 53.8, C₁₃ = 47.4, C₃₃ = 46.2, C₄₄ = 31.8, C₁₄ = −6.4 (atoms relaxed under strains of about 1%, x along a and y in the plane of a and b). Hill's mean of those gives a bulk modulus of 56.2 GPa and a shear modulus of 26.0 GPa. These numbers may be far off, and don't count as results."]}, "run_times": {"this_property": ["r²SCAN relaxation in a fixed cell for the elastic constants, 4 runs (34 atoms, 50 k-points): from 36 s (7 steps) to 64 s (13 steps) on 16 vCPUs (AMD EPYC), summing to 3.4 min."]}}